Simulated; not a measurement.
{"molecule": "Ta(CH2SiMe3)Cl4", "what": "The cross section and rate for the ionisation of tetrachloro(trimethylsilylmethyl)tantalum by electrons, with its polarisability, in the gas", "formula": "C4H11Cl4SiTa", "ligands": {"CH2SiMe3": "trimethylsilylmethyl"}, "about": "Each species is calculated as one molecule in vacuum, in its lowest form found. Molecules are chosen to fill series, and some have never been made.", "series": ["The ions of TaCl4X, in the gas"], "method": {"structure": "The lowest form found of the neutral, a singlet, from starts that the learned potential OrbMol-v2 proposed. It was relaxed in ωB97X-D3(BJ), in PySCF.", "cross_section": "The binary-encounter-Bethe (BEB) model of Kim and Rudd (Phys. Rev. A 50, 3954), a formula with no fitted constant, on the binding and kinetic energies of Hartree–Fock orbitals from PySCF 2.15.1. Those are in def2-TZVP. The level with the largest share (94%) of the orbital that ωB97X-D3(BJ)'s ion lacks is moved to ωB97M-V's vertical ionisation energy, as is any that lies above that, and the others keep Hartree–Fock's energies, which are often too deep. The rates depend strongly on those levels, so they're rougher than the peak. It's the total over all the ions that a collision gives, but leaves out excitation followed by autoionisation. Orbitals of like energies are listed together. Atoms beyond Ne have that basis uncontracted, and SBKJC core potentials, after Huo and Kim (Chem. Phys. Lett. 319, 576). Ionisation from those cores is left out.", "on_G₀W₀'s_levels": "The same sum, on ωB97X-D3(BJ)'s orbitals in that basis, with their binding energies from PySCF's G₀W₀ (density-fitted, by analytic continuation), and with no level moved. Each estimates a band of the photoelectron spectrum, without spin–orbit coupling, though beyond about 20 eV a real band often breaks up into satellites. Levels that DFT puts deeper than 40 eV only keep DFT's energies, and are marked so. A level's make-up is Löwdin's, in the free atoms' orbitals.", "dipole_and_polarisability": "ωB97M-V without its VV10 term, in PySCF, with all electrons in x2c-TZVPPall and diffuse functions. The polarisability is the electronic part alone, from the dipole in small static fields."}, "checks_against_measurements": ["On 1 measured peak cross section of a transition metal's compound, BEB on Hartree–Fock's levels is off by 0.30 Å² (2.0%), but that is too few to judge. BEB on G₀W₀'s levels is off by 9.7%.", "The rates, and the cross sections away from the peak, aren't checked.", "On 23 measured first photoelectron bands of transition metals' compounds (mostly closed shells), G₀W₀ is off by a mean of 0.25 eV (2.6%) and at most 0.7 eV, which passes the limit of 5% that was set beforehand. Their deeper levels aren't checked.", "On 16 measured polarisabilities (of hydrides, halides, three metallocenes and OsO4), ωB97M-V is off by a mean of 0.31 Å³ (3.6%), which passes the limit of 6% that was set beforehand, as do its trends. It had no case like this one, so this counts as unchecked."], "vertical_ionisation_energy_eV": {"ωB97M-V": 10.26, "PBE0-D3(BJ)": 9.91, "r²SCAN-D4": 9.65, "B2GP-PLYP-D3(BJ)": 10.15}, "Hartree–Fock_orbitals_[binding_eV,kinetic_eV,electrons]": [[11.5, 31.4, 2, "moved to the ionisation energy"], [12.0, 27.6, 6], [12.4, 25.3, 4], [12.7, 24.7, 2], [13.0, 26.1, 2], [13.4, 24.5, 4], [14.2, 24.6, 4], [14.7, 25.6, 6], [15.1, 22.8, 2], [15.1, 25.5, 2], [15.5, 24.9, 6], [15.9, 22.7, 4], [16.7, 23.0, 2], [17.5, 20.8, 2], [25.4, 33.3, 6], [27.0, 27.3, 2], [29.5, 16.0, 6], [30.3, 14.4, 2], [53.0, 46.6, 6], [92.0, 36.2, 2], [305.1, 435.9, 8]], "BEB_cross_section_Å²": {"12 eV": 0.226, "15 eV": 2.64, "20 eV": 9.87, "30 eV": 19.8, "50 eV": 27.9, "70 eV": 29.5, "100 eV": 28.5, "200 eV": 22.3, "500 eV": 12.9, "1000 eV": 7.79}, "its_peak": {"eV": 72, "Å²": 29.5}, "BEB_rate_coefficient_for_Maxwellian_electrons_m³_per_s": {"kT = 2 eV": {"value": 3.9e-16, "with_the_methods'_highest_and_lowest_ionisation_energies": [3.9e-16, 4.4e-16]}, "kT = 3 eV": {"value": 4.2e-15, "with_the_methods'_highest_and_lowest_ionisation_energies": [4.2e-15, 4.4e-15]}, "kT = 5 eV": {"value": 3.3e-14, "with_the_methods'_highest_and_lowest_ionisation_energies": [3.3e-14, 3.4e-14]}, "kT = 10 eV": {"value": 1.9e-13, "with_the_methods'_highest_and_lowest_ionisation_energies": [1.9e-13, 2e-13]}}, "on_G₀W₀'s_levels": {"G₀W₀_levels_[binding_eV,kinetic_eV,electrons,make-up]": [[10.5, 32.0, 2, "56% C 2p"], [11.0, 26.6, 2, "86% Cl 3p"], [11.1, 28.9, 4, "57% C 2p"], [11.4, 25.7, 4, "87% Cl 3p"], [11.7, 25.1, 2, "80% Cl 3p"], [12.0, 26.7, 2, "81% Cl 3p"], [12.3, 25.1, 4, "68% Cl 3p, 20% C 2p"], [13.0, 24.9, 4, "62% Cl 3p"], [13.5, 26.8, 2, "74% Cl 3p"], [13.6, 26.1, 4, "45% C 2p, 30% H 1s"], [13.9, 22.7, 2, "44% Cl 3p, 24% C 2p"], [14.1, 26.1, 2, "56% C 2p, 31% H 1s"], [14.2, 25.9, 4, "39% Cl 3p, 27% C 2p"], [14.6, 23.4, 4, "44% C 2p, 24% H 1s"], [14.7, 22.6, 2, "45% Cl 3p, 25% C 2p"], [15.2, 23.1, 2, "52% C 2p, 28% H 1s"], [15.9, 21.3, 2, "58% C 2p, 20% Si 3s"], [22.1, 34.1, 6, "52% C 2s, 35% H 1s"], [23.3, 27.2, 2, "47% C 2s, 29% H 1s"], [24.5, 16.1, 6, "92% Cl 3s"], [25.3, 14.5, 2, "81% Cl 3s"], [47.7, 46.5, 6, "98% Ta 5p", "DFT's"], [82.3, 36.6, 2, "97% Ta 5s", "DFT's"], [279.2, 435.5, 8, "99% C 1s", "DFT's"]], "BEB_cross_section_Å²": {"12 eV": 0.639, "15 eV": 4.66, "20 eV": 13.3, "30 eV": 24.5, "50 eV": 32.9, "70 eV": 34.2, "100 eV": 32.7, "200 eV": 25.2, "500 eV": 14.4, "1000 eV": 8.66}, "its_peak": {"eV": 68, "Å²": 34.2}, "BEB_rate_coefficient_for_Maxwellian_electrons_m³_per_s": {"kT = 2 eV": 6.4e-16, "kT = 3 eV": 6.2e-15, "kT = 5 eV": 4.5e-14, "kT = 10 eV": 2.4e-13}, "agreement": "Its first level, at 10.52 eV, is 2% above ωB97M-V's vertical ionisation energy. Its peak is 16% above that on Hartree–Fock's levels, and its rate at kT = 3 eV is 50% above theirs."}, "in_ωB97M-V": {"dipole_moment_D": 2.41, "mean_polarisability_Å³": 26.0}, "atoms_in_ωB97X-D3(BJ)_Å": "Ta 0.000 0.000 0.000; C -4.583 -1.330 1.325; Si -2.762 -1.032 1.640; C -2.558 0.287 2.946; C -1.943 -2.626 2.160; C -2.039 -0.436 -0.014; H -4.733 -2.093 0.544; H -5.087 -0.406 1.000; H -5.081 -1.682 2.242; H -2.989 1.245 2.614; H -3.080 -0.020 3.867; H -1.502 0.462 3.198; H -0.879 -2.488 2.401; H -2.012 -3.386 1.366; H -2.444 -3.026 3.057; H -2.230 -1.232 -0.751; H -2.598 0.471 -0.299; Cl 0.808 0.716 -2.009; Cl -0.515 2.169 0.639; Cl 1.117 -0.296 1.984; Cl 0.428 -2.214 -0.542", "run_times": ["ωB97X-D3(BJ) relaxations of a neutral species, with its vibrations, and its single points in four functionals and with spin–orbit coupling, and its ions at that structure, its Hartree–Fock orbitals and its dipole in small fields, in PySCF (21 atoms): 1,941 s on 16 vCPUs (AMD EPYC).", "ωB97X-D3(BJ) single points of a neutral and its cation, with the neutral's Hartree–Fock orbitals and G0W0 levels, in PySCF (21 atoms): 328 s on 16 vCPUs (Intel Xeon)."]}